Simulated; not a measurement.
{"fragment": "Al(acac)I2", "formula": "AlC5H7O2I2", "abbreviations": {"acac": "acetylacetonate, C5H7O2"}, "face": "RhAl(110)", "about": "Part of a network of reactions for the thermal atomic layer deposition of RhAl on itself. The slab was cut from the crystal at rev-vdW-DF2's lattice (a = 2.990 Å), and is 6.4 Å thick, with its lowest 50% of atoms held and Al and Rh outermost. In rev-vdW-DF2 it had the lowest surface energy of 8 endings of 5 low-index faces that aren't polar, each in its smallest cell, at chemical potentials midway between those of the film's equilibria with its two neighbouring solids. In rev-vdW-DF2's tests of this slab with Cl, CO and an adatom, a finer k-mesh than the energies' moved an energy of adsorption by up to 0.04 eV (2.3%), a wider cell (where the site was the same) by 0.009 eV (0.5%), and more held layers by 0.06 eV (3.7%), where the percentages are of those energies' mean size.", "method": "Plane-wave PAW DFT. rev-vdW-DF2 made the structures and vibrations, from starts that learned potentials proposed, and r²SCAN+rVV10, optB88-vdW and RPBE are single points on those structures. optB88-vdW is close kin to rev-vdW-DF2, so their agreement shows little, and RPBE has no dispersion, so it binds large fragments too weakly. A star marks what is adsorbed. Each fragment is alone in its cell on a clean face, where a film that grows is crowded and rough. Energies are electronic, with no zero-point energy unless they say so. The slab is Al56Rh56, with its lowest 56 atoms held, in a cell of 1.77 nm² by 27.5 Å, with a dipole correction. Its k-mesh is 2×2 shifted for structures and 2×2 shifted for energies, which are extrapolated from a Gaussian smearing of 0.2 eV. Each energy had a search for lower electronic states. rev-vdW-DF2's also tested for a magnet, and the other methods have spin only where it found one. Free molecules and solids were relaxed in rev-vdW-DF2 too, in cells and meshes of their own, and each method has one cutoff for them and the slab. Atoms count as bonded within 1.22 times the sum of their covalent radii plus 0.1 Å, and hollows of different stacking aren't told apart. Wavenumbers are with the slab held still, so by the reduced mass the stretch of a bond to one of its atoms is too low, by up to about half where that atom is much the lighter.", "search": "The learned potential PET-MAD relaxed 112 starts, which were made by docking it at random sites. It then tried 96 changes to the lowest. Another learned potential relaxed 144 more starts. DFT relaxed 3 of the proposed structures.", "known_errors": ["Against 9 binding energies of H, O and small molecules on Ru, Rh and Ir, derived from measurements, the mean absolute error was 0.33 eV (29% of the mean size) in rev-vdW-DF2, 0.49 (43%) in r²SCAN+rVV10, 0.33 (29%) in optB88-vdW and 0.29 (25%) in RPBE. In rev-vdW-DF2, all of them were too strong. RPBE's error is mostly that of NH₃ and two alkanes, which it binds too weakly or not at all. In rev-vdW-DF2, 7 differences between them of over 0.2 eV (0.61 on average) were 25% off, and 100% had the right sign. So rev-vdW-DF2 missed our pass mark (0.2 eV and 25%, with differences under 50% off and 85% right in sign). Trends between faces are barely tested. No measured case had a halogen, a precursor or a large ligand, or was on Mo or a compound.", "In all 26 whole reactions that were checked against tabulated enthalpies (of metal halides, carbonyls and RuO₄), all four methods put the way from the gaseous precursor to the film too far uphill, by a mean 1.6 to 1.9 eV a molecule (47% to 57% of the mean size). Their spread doesn't show this error, and how it's shared among the steps is unknown.", "A random 75 early fragments were searched again, about three times as hard and from another seed. In rev-vdW-DF2 that found a state over 0.1 eV lower (3% of a mean formation energy) in 6 of them, by at most 0.8 eV. The larger ones among them had had about 50 to 65 starts on PET-MAD, where later ones have 112."], "first_starts_that_became_something_else_on_PET-MAD": {"Al(acac)I* + I*": 44, "Al(acac)* + 2 I*": 33, "Al(CH3C(O)CC(CH3)O)* + H* + 2 I*": 1}, "adsorption_energy_eV": {"reaction": "Al(acac)I2(g) → Al(acac)I2*", "rev-vdW-DF2": -3.1, "r²SCAN+rVV10": -3.46, "optB88-vdW": -2.99, "RPBE": -1.47, "range": "1.99 eV, 72% of their mean size (0.47 eV without RPBE)", "signs": "agree"}, "formation_energy_eV": {"reaction": "Al(solid) + 5 CH4(g) + 2 H2O(g) + 2 HI(g) → Al(acac)I2* + 9.5 H2(g)", "rev-vdW-DF2": -1.68, "r²SCAN+rVV10": -1.59, "optB88-vdW": -1.98, "RPBE": 1.05, "range": "3.03 eV, 192% of their mean size (0.39 eV without RPBE)", "signs": "differ, but only by RPBE's"}, "desorption": {"about": "Whole, by detailed balance with an ideal gas, assuming that every collision sticks with no barrier, on 15 sites a nm². It may react sooner. The adsorbate's atoms vibrate harmonically on a rigid slab, with imaginary modes and those under 50 cm⁻¹ raised to that, which understates the entropy of what is loosely bound.", "°C": [200, 300, 400], "rev-vdW-DF2_zero_point_change_on_adsorbing_eV": 0.01, "free_energy_of_adsorption_at_10_Pa_eV": {"rev-vdW-DF2": [-1.67, -1.39, -1.11], "r²SCAN+rVV10": [-2.04, -1.75, -1.47], "optB88-vdW": [-1.57, -1.29, -1.01], "RPBE": [-0.05, 0.24, 0.52]}, "log10_rate_constant_per_s": {"rev-vdW-DF2": [-14.2, -8.7, -4.8], "r²SCAN+rVV10": [-18.1, -11.8, -7.5], "optB88-vdW": [-13.1, -7.8, -4.0], "RPBE": [3.1, 5.7, 7.4], "range": [21.2, 17.5, 14.9], "range_without_RPBE": [5.0, 4.0, 3.5]}}, "in_rev-vdW-DF2": {"bonded": "Al to 2 Al and 2 Rh; I to 1 Al and 2 Rh (×2)", "bonds_to_the_slab_Å": {"Al1–Rh(s)": [2.47, 2.47], "Al1–Al(s)": [2.97, 2.99], "I16–Rh(s)": [2.75, 2.91], "I16–Al(s)": [3.18], "I17–Rh(s)": [2.75, 2.91], "I17–Al(s)": [3.19]}, "own_bonds_Å": {"C2–C6": 1.49, "Al1–O7": 1.82, "C6–O7": 1.29, "C6–C8": 1.4, "C8–C10": 1.4, "C10–C11": 1.49, "Al1–O15": 1.82, "C10–O15": 1.29, "Al1–I16": 3.23, "Al1–I17": 3.24}, "bader_charge_e": 0.57, "bader_charges_e": {"Al1": 2.12, "C2": 0.02, "C6": 0.73, "O7": -1.32, "C8": -0.04, "C10": 0.73, "C11": 0.02, "O15": -1.32, "I16": -0.33, "I17": -0.33}, "work_function_eV": {"clean": 5.02, "with_it": 3.82}, "d_band_centre_of_the_bonded_atoms_when_clean_eV": -1.62, "largest_move_of_a_slab_atom_Å": 0.17, "wavenumbers_cm-1": "13 19 22 25 47 59 65 95 101 107 107 121 124 142 160 166 226 263 361 384 415 531 536 615 643 692 787 939 942 1003 1009 1018 1025 1177 1286 1342 1348 1367 1415 1415 1430 1434 1530 1536 2950 2951 3003 3006 3061 3061 3126", "structure_Å": "Al1 0.00 0.00 1.97; C2 1.37 -1.97 5.32; H3 2.44 -1.92 5.06; H4 1.03 -2.97 5.02; H5 1.24 -1.83 6.40; C6 0.64 -0.94 4.52; O7 0.76 -1.05 3.24; C8 -0.13 0.06 5.14; H9 -0.18 0.08 6.22; C10 -0.83 1.05 4.43; C11 -1.63 2.10 5.12; H12 -1.59 2.01 6.21; H13 -2.68 2.02 4.78; H14 -1.27 3.09 4.81; O15 -0.83 1.12 3.13; I16 2.57 1.93 2.34; I17 -2.57 -1.94 2.34; Al(s) -1.26 1.78 -0.05; Al(s) 1.27 -1.81 -0.04; Rh(s) 1.22 0.84 0.00; Rh(s) -1.21 -0.87 0.00; Al(s) 1.18 3.52 -0.03; Rh(s) 3.61 2.52 -0.14; Al(s) -1.16 -3.55 -0.03; Rh(s) -3.60 -2.55 -0.14"}, "doubts": ["Some of these results are doubtful; see the notes after them."], "notes_on_the_results": {"doubts": ["In DFT 1 of its 3 starts didn't stay whole, and the lowest of those became Al(acac)I* + I*, so this minimum may be a high and short-lived one, whose energy is no guide to how strongly the face binds it."]}, "run_times": ["a search for a fragment's poses with the learned potential PET-MAD (129 atoms): 1,272 s on 16 vCPUs (AMD EPYC).", "relaxations with a learned potential, and not DFT (129 atoms): 27 s on one shared H100.", "rev-vdW-DF2 relaxation of a slab, 4 runs (112 to 129 atoms): 67 to 1,137 s each on 16 vCPUs (AMD EPYC, Intel Xeon).", "rev-vdW-DF2 single point on a slab, with a search for lower electronic states, 3 runs (112 to 129 atoms): 45 to 446 s each on 16 vCPUs (AMD EPYC).", "r²SCAN+rVV10 single point on a slab, with a search for lower electronic states, 2 runs (112 to 129 atoms): 139 to 277 s each on 16 vCPUs (AMD EPYC).", "optB88-vdW single point on a slab, with a search for lower electronic states, 2 runs (112 to 129 atoms): 38 to 60 s each on 16 vCPUs (AMD EPYC).", "RPBE single point on a slab, with a search for lower electronic states, 2 runs (112 to 129 atoms): 48 to 52 s each on 16 vCPUs (AMD EPYC).", "rev-vdW-DF2 force constants of an adsorbate by finite differences in the DFT code, 3 runs (129 atoms): 1,137 to 1,687 s each on 16 vCPUs (AMD EPYC)."]}